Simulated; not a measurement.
{"formula": "CuAu4Zn4", "space_group": "I4/mmm", "property": "relaxed structure and formation energy", "method": {"name": "r²SCAN", "program": "dft", "known_error": "On alloys and other crystals with few anions or none in our tests, it missed measured formation enthalpies by 0.05 eV per atom and volumes by 1.5% on average. Its competing phases and elements may have used any of our builds. Put on one zero, their energies agreed within 0.13 meV per atom in nine of ten, but about one magnetic run in fifty ended in another state."}, "notes": ["A learned potential took the relaxation's first steps, and DFT finished it. No distortion of lower symmetry was looked for, except any that an order of spins or orbitals brings, so the crystal may be unstable against one.", "The values with spin–orbit coupling rest on a further run, with no atom moved. All the others leave it out.", "The hull is built from a list of measured and predicted phases of these elements, in the same method. Most of those were relaxed by a learned potential and then loosely by DFT, which in a few left the potential's cell as it was.", "In our tests the cohesive energies of 22 transition metals missed by 0.4 eV per atom on average, and a compound carries its elements' errors in proportion.", "The states at the Fermi level are averaged over about 0.1 eV.", "The formation energy is relative to fcc Cu, fcc Au and hcp Zn.", "Our list of phases has no other structure of this formula, so none was compared."], "structure": {"cell": {"a": 8.442, "c": 3.852}, "sites": [["Cu", "2a", 0, 0, 0], ["Au", "8i", 0.3152, 0, 0], ["Zn", "8h", 0.3381, 0.3381, 0]], "relaxed_in": "r²SCAN", "before_relaxation": {"source": "a calculated one from the Alexandria database", "space_group": "I4/mmm", "cell": {"a": 8.48, "c": 3.984}, "sites": [["Cu", "2a", 0, 0, 0], ["Au", "8i", 0.3157, 0, 0], ["Zn", "8h", 0.3384, 0.3384, 0]]}}, "values": {"formation_energy_eV_per_atom": -0.169, "energy_above_hull_meV_per_atom": 39, "cohesive_energy_eV_per_atom": 2.78, "band_gap_eV": 0.0, "states_at_fermi_level_per_eV_per_atom": 0.27, "unenhanced_sommerfeld_coefficient_mJ_per_K2_per_mol_of_atoms": 0.63, "density_g_per_cm3": 13.47, "volume_Å3_per_atom": 15.25, "magnetic_order": "none", "formation_energy_with_spin_orbit_eV_per_atom": -0.177, "band_gap_with_spin_orbit_eV": 0.0, "states_at_fermi_level_with_spin_orbit_per_eV_per_atom": 0.27, "dimensions_of_bonding": 3, "is_polar": false, "nearest_neighbours_Å": {"Cu–Au": 2.66, "Au–Zn": 2.69}, "neighbours": {"Cu": "4 Au at 2.66 Å and 8 Zn at 2.73 Å [cuboctahedron]", "Au": "1 Cu at 2.66 Å, 6 Zn (4 at 2.69 and 2 at 2.86 Å) and 5 Au (4 at 2.93 and 1 at 3.12 Å) [cuboctahedron]", "Zn": "6 Au (4 at 2.69 and 2 at 2.86 Å), 2 Cu at 2.73 Å and 4 Zn (2 at 2.73 and 2 at 2.85 Å) [cuboctahedron]"}, "shortest_distances_of_other_pairs_Å": {"Cu–Cu": 3.85}, "lowest_mixture_of_other_formulas": [{"formula": "AuZn", "space_group": "P2_13", "share_of_atoms": 0.778, "formation_energy_eV_per_atom": -0.232, "structure_is_by_analogy": true}, {"formula": "Cu2AuZn", "space_group": "P4/mmm", "share_of_atoms": 0.222, "formation_energy_eV_per_atom": -0.124, "structure_is_from": "Alexandria"}], "energy_above_that_mixture_meV_per_atom": 39}, "notes_on_the_results": {"notes": ["The AuZn in the mixture lies 10 meV per atom below a measured form, which is in space group Pm-3m (COD 1510322).", "No lower state came from starting with parallel spins."]}, "run_times": {"relaxation_and_ground_state": ["The learned potential PET-MAD, first guess at the structure, which DFT may not use (9 atoms): 11 s on 4 vCPUs (Intel Xeon).", "r²SCAN single point, 5 runs (9 atoms): from 7 s (320 k-points, light settings) to 12 s (648 k-points) on 4 vCPUs, summing to 51 s.", "r²SCAN relaxation (9 atoms, 320 k-points, 5 steps): 15 s on 4 vCPUs (AMD EPYC).", "r²SCAN single point with band energies (9 atoms, 320 k-points, bands at 159 k-points): 9 s on 16 vCPUs (AMD EPYC).", "r²SCAN single point with density of states (9 atoms, 192 k-points, 1,536-point k-mesh for the density of states): 16 s on 4 vCPUs (Intel Xeon).", "r²SCAN+SOC single point with density of states (9 atoms, 192 k-points, 1,536-point k-mesh for the density of states): 24 s on 16 vCPUs (AMD EPYC).", "Together these used 15 vCPU-minutes."]}}